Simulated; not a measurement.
{"series": "Rh(CH2CHCH2)3* → Rh(CH2CHCH2)2(CH2CHCH)* + H* on Rh(111)", "what_changes": "the layer that covers the face", "about": "These values are gathered from the members' own records, and the series may have further members that aren't given here. A pair of members is compared in the methods that have both. The methods disagree on it if two put it in opposite orders, each by more than any stated margin, and it's otherwise too close to tell if one is within that margin. Signs are counted likewise. A percentage is null where the mean size is within the margin. Agreement between methods doesn't show that they're right.", "quantities": [{"quantity": "the top above the free molecule, in eV", "methods_and_checks": ["Plane-wave PAW DFT. rev-vdW-DF2 made the structures and vibrations, from starts that learned potentials proposed, and r²SCAN+rVV10, optB88-vdW and RPBE are single points on those structures. optB88-vdW is close kin to rev-vdW-DF2, so their agreement shows little. RPBE has no dispersion, so it binds large fragments too weakly, to the slab and to each other. A star marks what is adsorbed. Energies are electronic, with no zero-point energy unless they say so. PET-MAD ran with D3 dispersion. A covered cell keeps its whole layer, and no barrier to getting through that is counted. Against 15 barriers of small molecules on Ru, Rh, Ir and NiAl, derived from measurements (three are those of functionals that match molecular beams, one of them RPBE), the mean absolute error was 0.41 eV (46% of the mean size) in rev-vdW-DF2, 0.50 (55%) in r²SCAN+rVV10, 0.35 (39%) in optB88-vdW and 0.16 (18%) in RPBE. On average rev-vdW-DF2 put the 7 from the gas 0.56 eV (77%) too low, the 5 splittings on the surface 0.29 eV (31%) too low and the 3 recombinations 0.28 eV (22%) too high. In rev-vdW-DF2, 29 differences between them of over 0.2 eV (0.87 on average) were 58% off, and 86% had the right sign. So rev-vdW-DF2 missed our pass mark (0.2 eV and 25%, with differences under 50% off and 85% right in sign). RPBE met it. Trends between faces are barely tested. No measured case had a halogen, a precursor or a large ligand, or was on Mo or a silicide. That check is of clean faces. Among spectators only two values were checked, water's binding among O on Ru and CO's barrier to burning among O on Rh (with 0.44 of a layer, against the measured 0.5), and the mean absolute error was 0.18 eV (20% of the mean size) in rev-vdW-DF2, 0.33 (37%) in r²SCAN+rVV10, 0.18 (21%) in optB88-vdW and 0.27 (30%) in RPBE. These are too few for a pass."], "members": [{"member": "none", "rev-vdW-DF2": -2.67, "r²SCAN+rVV10": -3.19, "optB88-vdW": -2.61, "RPBE": 0.0}, {"member": "CH2CHCH2*, 3 in the cell, or 1.9 a nm²", "note": "Its own record lists doubts.", "rev-vdW-DF2": -2.19, "r²SCAN+rVV10": -2.7, "optB88-vdW": -2.18, "RPBE": 0.9}, {"member": "CH2CHCH2*, 5 in the cell, or 3.2 a nm²", "note": "Its own record lists doubts.", "rev-vdW-DF2": 0.51, "r²SCAN+rVV10": 0.16, "optB88-vdW": 0.55, "RPBE": 3.21}, {"member": "NH*, 6 in the cell, or 3.8 a nm²", "note": "Its own record lists doubts.", "rev-vdW-DF2": -1.97, "r²SCAN+rVV10": -2.51, "optB88-vdW": -1.93, "RPBE": 0.83}, {"member": "H*, 8 in the cell, or 5.1 a nm²", "note": "Its own record lists doubts.", "rev-vdW-DF2": -2.59, "r²SCAN+rVV10": -3.14, "optB88-vdW": -2.53, "RPBE": 0.14}, {"member": "O*, 8 in the cell, or 5.1 a nm²", "note": "Its own record lists doubts.", "rev-vdW-DF2": -1.61, "r²SCAN+rVV10": -2.21, "optB88-vdW": -1.6, "RPBE": 1.31}, {"member": "NH*, 9 in the cell, or 5.7 a nm²", "note": "Its own record lists doubts.", "rev-vdW-DF2": 0.19, "r²SCAN+rVV10": -0.21, "optB88-vdW": 0.16, "RPBE": 2.38}, {"member": "CO*, 12 in the cell, or 7.6 a nm²", "note": "Its own record lists doubts.", "rev-vdW-DF2": -1.49, "r²SCAN+rVV10": -1.99, "optB88-vdW": -1.51, "RPBE": 0.92}, {"member": "O*, 16 in the cell, or 10.2 a nm²", "note": "Its own record lists doubts.", "rev-vdW-DF2": -0.7, "r²SCAN+rVV10": -1.2, "optB88-vdW": -0.8, "RPBE": 1.22}, {"member": "H*, 20 in the cell, or 12.7 a nm²", "note": "Its own record lists doubts.", "rev-vdW-DF2": -0.53, "r²SCAN+rVV10": -0.83, "optB88-vdW": -0.58, "RPBE": 1.08}], "agreement": {"margin": 0.05, "all methods but RPBE": {"on_each_member's_sign": {"agree": 9, "disagree": 1}, "on_each_pair's_order": {"agree": 44, "disagree": 0, "too_close_to_tell": 1}}, "all methods": {"on_each_member's_sign": {"agree": 1, "disagree": 8, "too_close_to_tell": 1}, "on_each_pair's_order": {"agree": 38, "disagree": 5, "too_close_to_tell": 2}}, "r²SCAN+rVV10 against rev-vdW-DF2": {"on_each_member's_sign": {"agree": 9, "disagree": 1}, "on_each_pair's_order": {"agree": 44, "disagree": 0, "too_close_to_tell": 1}, "mean_difference": -0.477, "mean_absolute_difference_as_percent_of_the_mean_size": 33.0, "mean_absolute_difference_in_changes_between_members_as_percent_of_their_mean_size": 8.1}, "optB88-vdW against rev-vdW-DF2": {"on_each_member's_sign": {"agree": 10, "disagree": 0}, "on_each_pair's_order": {"agree": 45, "disagree": 0}, "mean_difference": 0.002, "mean_absolute_difference_as_percent_of_the_mean_size": 2.9, "mean_absolute_difference_in_changes_between_members_as_percent_of_their_mean_size": 4.5}, "RPBE against rev-vdW-DF2": {"on_each_member's_sign": {"agree": 2, "disagree": 7, "too_close_to_tell": 1}, "on_each_pair's_order": {"agree": 39, "disagree": 5, "too_close_to_tell": 1}, "mean_difference": 2.5, "mean_absolute_difference_as_percent_of_the_mean_size": 173.3, "mean_absolute_difference_in_changes_between_members_as_percent_of_their_mean_size": 40.4}}}]}